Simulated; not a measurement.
{"formula": "CuBSe2", "space_group": "Pna2_1", "property": "point defect", "of": {"defect": "N on Se's site", "site": ["Se", "4a", 0.0577, 0.6044, 0.6558]}, "method": {"name": "HSE06 supercell at one k-point, with the atoms held where r²SCAN left them after a search in PBEsol, and corrected for its size", "program": "VASP 6.6.1, with our DFT code for the band gap and the permittivities, and pydefect 0.10.1 for the correction"}, "notes": ["Charges from +1 to −1 were calculated, in a supercell of 64 atoms whose images lie 11.3 Å apart. There, at one mean-value k-point, away from Γ, VASP relaxed nine defect structures with PBEsol, and then, with r²SCAN, the best at each charge that the defect held. A relaxation stops, often at its first step in the second functional, once it is predicted to gain under 4 meV more in the first or 8 meV in the second, and that gain is counted. One that runs out of steps may have up to 50 meV left. The size correction (after Kumagai and Oba) uses a static permittivity of 9.3 to 9.8 by axis. Of two sites it is on the one that is lowest at a charge of −1, by 0.11 eV in PBEsol. Its other charges were started only there, and on another site its levels may differ.", "Only the nearest neighbours are listed, so longer bonds may be left out.", "The remaining notes are on the crystal's structure and ground state.", "r²SCAN puts Cu's and Ag's filled d levels too high, so such a compound's gap is typically 0.6 to 1.1 eV too narrow, and can close."], "caution": "Some of these results are doubtful; see the notes after them.", "structure": {"cell": {"a": 6.137, "b": 7.381, "c": 5.986}, "sites": [["Cu", "4a", 0.0876, 0.1257, 0], ["B", "4a", 0.0647, 0.6266, 0.0084], ["Se", "4a", 0.0577, 0.6044, 0.6558], ["Se", "4a", 0.1072, 0.144, 0.607]], "relaxed_in": "r²SCAN", "starting_structure": "a calculated one from the Alexandria database"}, "values": {"host_band_gap_eV": 2.6, "stable_charges": [0, -1], "transition_levels": [{"charges": "0/-1", "above_valence_band_eV": 0.07, "below_conduction_band_eV": 2.54, "kind": "shallow acceptor"}]}, "ground_state": {"method": "r²SCAN", "program": "our DFT code", "energy_above_hull_meV_per_atom": 44, "magnetic_order": "none"}, "notes_on_the_results": {"notes": ["VASP then ran HSE06 on two of the defect's structures and on the perfect cell, with the atoms held. Those are the states that were stable in r²SCAN or might become so, and the hybrid hasn't tested any other charge. The valence-band top is the perfect cell's highest level, moved by r²SCAN's step from its k-point to the true top, and the gap of 2.6 eV is HSE06's by our DFT code.", "As the Fermi level rises through the gap, the defect's charge goes from 0 to −1. (0/−1) is shallow: no deeper state of its hole was found, and a hydrogen-like model with a calculated band mass of 0.45 free-electron masses binds it by roughly 0.068 eV. No positive state was found to be stable in the gap.", "Counting from the valence-band top, the study from r²SCAN's energies, in the same gap, has (0/−1) shallow, about 0.068 eV from the valence-band top by a hydrogen-like model.", "At a charge of −1, it has 2 B at 1.45 to 1.48 Å and 2 Cu at 2.06 to 2.11 Å, where Se had 2 B at 2.06 to 2.12 Å and 2 Cu at 2.37 Å, and lies 0.3 Å off the site.", "In HSE06 some of the charge is in a band at a charge of 0, so that state is left out.", "These further numbers aren't settled. A state at a charge of 0 isn't counted, since some of the charge is in a band. If it is counted, then by HSE06's own states, at 0 and −1, (0/−1) lies 0.14 eV above the valence-band top. The energy of so spread a hole depends on the cell. At its one k-point, the perfect crystal's highest filled level lies 0.22 eV below the valence-band top, and the hole gains up to 0.12 eV by exchange with itself.", "A shallow level's depth isn't the hybrid's own, since the model takes its mass and permittivity from the study in r²SCAN. HSE06 often makes so wide a gap too narrow, by a few tenths of an eV or, in the widest, by over 2 eV, so levels may lie further from one edge or both than is given, and one just inside the true gap may be missed.", "Another form of this crystal is 2 meV per atom lower, so this one may be unstable to a distortion that this supercell can't hold."], "on_the_method": {"known_error": "Only two deep acceptors' levels were checked, which were 0.06 and 0.13 eV deeper than measured."}}, "run_times": {"this_property": ["Our DFT code, r²SCAN single point (16 atoms, 36 k-points): 13 s on 4 vCPUs (AMD EPYC).", "Our DFT code, HSE06 single point with band energies (16 atoms, 32 k-points, bands at 4 k-points): 2.3 min on 16 vCPUs (AMD EPYC).", "Our DFT code, r²SCAN single point with band energies (16 atoms, 64 k-points, bands at 4 k-points): 21 s on 4 vCPUs (AMD EPYC).", "Our DFT code, r²SCAN DFPT Γ-point phonons, permittivity and Born charges with their ground state (16 atoms, 72 k-points, further k-points of its own for the field's response): 2.1 min on 16 vCPUs (AMD EPYC).", "pydefect, finite-size charge corrections, 9 runs: 2 to 3 s each on 4 vCPUs (AMD EPYC), summing to 20 s.", "Its runs, timed or not, include those on the perfect crystal, and the semilocal search for the defect's structures."]}}